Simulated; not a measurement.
{"formula": "Sc2ZrInO", "space_group": "P4/mmm", "property": "plasma frequency and Fermi velocity", "method": {"name": "r²SCAN", "program": "The DFT code and BoltzTraP2 26.3.1", "known_error": "In our tests on 28 metals, its plasma frequencies missed the measured ones by 13% in the median and were mostly too high, most of all in the magnets Fe and FeSn, at 1.7 and 2.6 times the measured."}, "notes": ["BoltzTraP2 interpolated the bands from 220 irreducible k-points. The sums over the Fermi surface are at 300 K, without spin–orbit coupling. The plasma frequency is Drude's, unscreened. All electrons are taken to have one mean free path λ, which isn't calculated. Correlations that make electrons heavier are left out.", "These are the figures of the magnetic order that is given, and can change much with that order."], "caution": "The crystal's structure or ground state is in some doubt; see the notes after the results.", "structure": {"cell": {"a": 4.368, "c": 4.641}, "sites": [["Sc", "2e", 0, 0.5, 0.5], ["Zr", "1a", 0, 0, 0], ["In", "1c", 0.5, 0.5, 0], ["O", "1b", 0, 0, 0.5]], "relaxed_in": "r²SCAN", "starting_structure": "a calculated one from the Alexandria database"}, "values": {"plasma_frequency_eV": 3.14, "rms_fermi_velocity_1e5_m_per_s": 3.18, "resistivity_times_mean_free_path_1e-16_ohm_m2": 17.7, "lowest_plasma_frequency_eV": 3.0, "highest_plasma_frequency_eV": 3.41, "resistivity_times_mean_free_path_along_best_axis_1e-16_ohm_m2": 16.4, "resistivity_times_mean_free_path_along_worst_axis_1e-16_ohm_m2": 18.4, "spin_polarisation_of_current_percent": -31}, "ground_state": {"method": "r²SCAN", "program": "dft", "energy_above_hull_meV_per_atom": 78, "magnetic_order": "ferromagnetic", "kind_of_order_is_decided_in_this_method": false}, "notes_on_the_results": {"notes": ["The plasma frequency is 3.00 eV in the ab plane and 3.41 along c, with a root mean square of 3.14.", "The resistivity times λ is 18.4 × 10⁻¹⁶ Ω m² in the ab plane and 16.4 along c, with a harmonic mean of 17.7.", "The mean plasma frequency is 1.84 eV for the majority spin and 2.54 eV for the minority spin, which add in squares. In these sums the two spins have 0.31 and 0.35 states per eV and atom, with root-mean-square velocities of 2.72 and 3.53 × 10⁵ m/s. With one relaxation time, the current's spin polarisation is 31%, in favour of the minority spin.", "The remaining notes are on the crystal's structure and ground state.", "DFT often gives a metal weak moments that the real one lacks, so this one's may not be real."]}, "run_times": {"this_property": ["r²SCAN single point with band energies (5 atoms, 1,024 k-points, bands at 90 k-points, spin-polarised): 21 s on 4 vCPUs (AMD EPYC).", "r²SCAN single point with band energies, 2 runs (5 atoms, 1,024 k-points, spin-polarised): 14 s (bands at 220 k-points) and 17 s (bands at 320 k-points) on 16 vCPUs.", "BoltzTraP2, band interpolation and Boltzmann transport, 2 runs (5 atoms, 7 bands): 4 s (90 irreducible k-points) and 4 s (220 irreducible k-points) on 4 vCPUs (AMD EPYC).", "Together these used 10 vCPU-minutes."]}}